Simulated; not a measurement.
{"fragment": "SiH3SiH2SiH2", "formula": "Si3H7", "covered_by": "CO*, 6 in the cell, or 6.2 a nm²", "face": "CsCl-type RuSi(110)", "about": "Part of a network of reactions for the thermal atomic layer deposition of RuSi on itself. The slab was cut from the crystal at rev-vdW-DF2's lattice (a = 2.931 Å), and is 6.3 Å thick, with its lowest 50% of atoms held and Ru and Si outermost. In rev-vdW-DF2 it had the lowest surface energy of 8 endings of 5 low-index faces that aren't polar, each in its smallest cell, at chemical potentials midway between those of the film's equilibria with its two neighbouring solids. In rev-vdW-DF2's tests of this slab with Cl, CO and an adatom, a finer k-mesh than the energies' moved an energy of adsorption by up to 0.03 eV (1.5%), a wider cell (where the site was the same) by 0.02 eV (1.1%), and more held layers by 0.04 eV (2.2%), where the percentages are of those energies' mean size. The film is taken to be this form of the crystal, though it may grow in another, or be amorphous.", "method": "Plane-wave PAW DFT in our DFT code. rev-vdW-DF2 made the structures and vibrations, from starts that learned potentials proposed, and r²SCAN+rVV10, optB88-vdW and RPBE are single points on those structures. optB88-vdW is close kin to rev-vdW-DF2, so their agreement shows little. RPBE has no dispersion, so it binds large fragments too weakly, to the slab and to each other. A star marks what is adsorbed. Energies are electronic, with no zero-point energy unless they say so. PET-MAD ran with D3 dispersion. The slab is Ru32Si32, with its lowest 32 atoms held, in a cell of 0.97 nm² by 25 Å, with a dipole correction. Its k-mesh is 2×2 shifted for structures and 3×3 for energies, which are extrapolated from a Gaussian smearing of 0.2 eV. Each energy had a search for lower electronic states. rev-vdW-DF2's also tested for a magnet, and the other methods have spin only where it found one. In a bond or a structure the slab's atoms are marked (s) and the layer's (l), and z is from the slab's highest atom under the layer alone. Atoms count as bonded within 1.22 times the sum of their covalent radii plus 0.1 Å, and hollows of different stacking aren't told apart. Wavenumbers are with the slab held still, so by the reduced mass the stretch of a bond to one of its atoms is too low, by up to about half where that atom is much the lighter. The layer is held still too, so the stretch of a heavy atom's bond to one of its light atoms can be several times too low. The layer's copies are spectators, and whatever the equation names is added to them. Every structure has that same count, which stay whole on the slab but are arranged anew, and its energy is taken against the layer alone, as its own search arranged it, which needn't be the lowest way. What is added can squeeze the spectators into the rest of a small cell, which can cost more than on a wide face at this coverage. Only a metal atom that is added, bare or in a complex, may bond to spectators, and not if one of its ligands is their like. Any other bond to one counts as another species, and so as another step. Whether such a layer would form, or last at a process's temperature, isn't tested here.", "the_layer_alone_in_rev-vdW-DF2": {"copies_by_their_bonds": {"C to 1 Ru": 6}}, "known_errors": ["Against 9 binding energies of H, O and small molecules on Ru, Rh and Ir, derived from measurements, the mean absolute error was 0.33 eV (29% of the mean size) in rev-vdW-DF2, 0.49 (43%) in r²SCAN+rVV10, 0.33 (29%) in optB88-vdW and 0.29 (25%) in RPBE. In rev-vdW-DF2, all of them were too strong. RPBE's error is mostly that of NH₃ and two alkanes, which it binds too weakly or not at all. In rev-vdW-DF2, 7 differences between them of over 0.2 eV (0.61 on average) were 25% off, and 100% had the right sign. So rev-vdW-DF2 missed our pass mark (0.2 eV and 25%, with differences under 50% off and 85% right in sign). Trends between faces are barely tested. No measured case had a halogen, a precursor or a large ligand, or was on Mo or a compound.", "That check is of clean faces. Among spectators only two values were checked, water's binding among O on Ru and CO's barrier to burning among O on Rh (with 0.44 of a layer, against the measured 0.5), and the mean absolute error was 0.18 eV (20% of the mean size) in rev-vdW-DF2, 0.33 (37%) in r²SCAN+rVV10, 0.18 (21%) in optB88-vdW and 0.27 (30%) in RPBE. These are too few for a pass.", "A lower arrangement may exist. A fragment that is no step's reactant has seldom had such a start.", "Of 161 random states and tops on covered faces, a search twice as long from another seed found one lower by over 0.1 eV for 29 (18%), by 1.12 eV at most, and only a higher one for 25. It found one for 1 of the 2 that had none.", "In 14 random cases with no spin in the narrower cells, VASP's r²SCAN+rVV10 gave the saddles' heights over their two ends within 0.008 eV of this program's on average (1.0% of their mean size), and 0.04 eV at worst."], "search": "The learned potential PET-MAD relaxed 72 starts, and then 32 changes to the lowest. Some were set aside, as it bonded to a spectator (18 starts); it broke up (6 starts). Another learned potential relaxed the lowest again. DFT relaxed 4 of the proposed structures.", "reaction": "3 SiH4(g) → SiH3SiH2SiH2* + 2.5 H2(g)", "its_energy_eV": {"covered": {"rev-vdW-DF2": -1.22, "r²SCAN+rVV10": -1.4, "optB88-vdW": -1.13, "RPBE": 0.14, "range": "1.54 eV, 158% of their mean size (0.27 eV without RPBE)", "signs": "differ, but only by RPBE's"}, "clean": {"rev-vdW-DF2": -3.32, "r²SCAN+rVV10": -3.55, "optB88-vdW": -2.93, "RPBE": -1.91}}, "rise_from_the_clean_face_eV": {"rev-vdW-DF2": 2.1, "r²SCAN+rVV10": 2.15, "optB88-vdW": 1.81, "RPBE": 2.05, "range": "0.34 eV, 17% of their mean size (0.34 eV without RPBE)", "signs": "agree"}, "in_rev-vdW-DF2": {"bonded": "Si to 2 Ru and 1 Si; H to 1 Ru", "bonded_on_the_clean_face": "Si to 2 Ru (×3); H to 1 Ru", "bonds_to_the_slab_Å": {"Si1–Ru(s)": [2.43, 2.67], "Si1–Si(s)": [2.74], "H2–Ru(s)": [1.79]}, "own_bonds_Å": {"Si1–H2": 1.67, "Si1–H3": 1.51, "Si1–Si4": 2.36, "Si4–H5": 1.5, "Si4–H6": 1.49, "Si4–Si7": 2.35, "Si7–H8": 1.49, "Si7–H9": 1.49, "Si7–H10": 1.49}, "bader_charge_e": 0.16, "bader_charges_e": {"Si1": 1.09, "Si4": 1.33, "Si7": 2.03}, "work_function_eV": {"the_layer_alone": 5.67, "with_it": 5.23}, "wavenumbers_cm-1": "45 56 70 92 118 175 189 246 330 395 415 443 482 489 639 651 682 756 840 887 912 919 1264 1389 2049 2143 2155 2167 2180 2185", "to_the_nearest_spectators_Å": ["H6–C(l) 2.78", "H8–O(l) 2.90", "H3–C(l) 3.08"], "structure_Å": "Si1 0.00 0.00 1.92; H2 -1.24 -1.09 1.66; H3 1.00 -0.97 2.51; Si4 -0.89 1.10 3.80; H5 0.29 1.47 4.65; H6 -1.56 2.36 3.36; Si7 -2.35 -0.35 4.92; H8 -3.38 -0.83 3.95; H9 -3.01 0.33 6.07; H10 -1.56 -1.52 5.40; Si(s) 1.42 -1.10 -0.14; Ru(s) -1.26 -1.16 -0.13; Ru(s) 0.40 1.13 -0.19; C(l) -3.13 4.07 1.82; O(l) -6.12 -1.07 3.02; C(l) 2.47 -3.60 1.85"}, "run_times": ["a search for a fragment's layers with the learned potential PET-MAD (92 atoms): 1,372 s on 16 vCPUs (AMD EPYC).", "anneals by molecular dynamics, and relaxations with a learned potential, and not DFT (76 atoms): 104 s on one shared H100.", "relaxations with a learned potential, and not DFT, 2 runs (76 to 86 atoms): 1 to 2 s each on one shared H100.", "rev-vdW-DF2 relaxation of a slab in our DFT code, 9 runs (76 to 86 atoms): 76 to 182 s each on 16 vCPUs (AMD EPYC, Intel Xeon).", "rev-vdW-DF2 single point on a slab in our DFT code, with a search for lower electronic states, 4 runs (76 to 86 atoms): 21 to 521 s each on 16 vCPUs (AMD EPYC, Intel Xeon).", "a search for a fragment's poses with the learned potential PET-MAD (74 atoms): 651 s on 16 vCPUs (AMD EPYC).", "a search for a fragment's poses among spectators with the learned potential PET-MAD (86 atoms): 323 s on 16 vCPUs (AMD EPYC).", "r²SCAN+rVV10 single point on a slab in our DFT code, with a search for lower electronic states, 2 runs (76 to 86 atoms): 108 to 373 s each on 16 vCPUs (AMD EPYC, Intel Xeon).", "optB88-vdW single point on a slab in our DFT code, with a search for lower electronic states, 2 runs (76 to 86 atoms): 35 s each on 16 vCPUs (AMD EPYC).", "RPBE single point on a slab in our DFT code, with a search for lower electronic states, 2 runs (76 to 86 atoms): 27 to 74 s each on 16 vCPUs (AMD EPYC, Intel Xeon).", "rev-vdW-DF2 force constants of an adsorbate by finite differences in our DFT code, 2 runs (86 atoms): 509 to 815 s each on 16 vCPUs (Intel Xeon)."]}